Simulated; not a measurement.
{"formula": "BaAl2S4", "space_group": "Cccm", "property": "band gap under pressure", "method": {"name": "r²SCAN+rVV10, from cells of slightly less and more volume with the shape and atoms relaxed, at 0 K", "program": "dft", "known_error": "In our tests of r²SCAN on nine mostly stiff crystals without moments, the gap's dE/d ln V was on average 1.0 eV from the measured one and its dE/dP 7 meV per GPa, though a soft crystal's error per GPa can be many times that."}, "notes": ["The remaining notes are on the crystal's structure and ground state.", "The gap in r²SCAN+rVV10 is typically 20 to 30% too narrow, by our tests."], "structure": {"cell": {"a": 5.913, "b": 10.923, "c": 10.963}, "sites": [["Ba", "4a", 0, 0, 0.25], ["Al", "8l", 0.0007, 0.2582, 0], ["S", "8k", 0.25, 0.25, 0.1562], ["S", "8l", 0.238, 0.9061, 0]], "relaxed_in": "r²SCAN+rVV10", "starting_structure": "a calculated one from the Alexandria database"}, "values": {"gap_slope_with_pressure_meV_per_GPa": -30.1, "gap_slope_with_log_volume_eV": 1.13, "least_direct_gap_slope_with_log_volume_eV": 1.13, "hydrostatic_bulk_modulus_GPa": 37.5}, "ground_state": {"method": "r²SCAN+rVV10", "program": "dft", "energy_above_hull_meV_per_atom": 0, "band_gap_eV": 4.02, "magnetic_order": "none"}, "notes_on_the_results": {"notes": ["With 2% less and more volume (steps of 0.02 in ln V), and the shape and atoms relaxed, the pressure changes by +0.79 and −0.71 GPa, which is a bulk modulus of 37.5 GPa. Each 1% of volume changes a by 0.19%, b by 0.42% and c by 0.39%.", "The r²SCAN+rVV10 gap changes by −25 meV when squeezed and by +20 meV when stretched, so dE/d ln V is 1.13 eV and dE/dP is −30.1 meV per GPa.", "The gap stays direct, so the least direct gap has nearly the same slope."]}, "run_times": {"this_property": ["r²SCAN+rVV10 relaxation in a fixed cell, 6 runs (14 atoms, 120 k-points): from 8 s (1 step) to 21 s (4 steps) on 16 vCPUs (AMD EPYC), summing to 78 s.", "r²SCAN+rVV10 single point with band energies (14 atoms, 32 k-points, bands at 52 k-points): 8 s on 16 vCPUs (AMD EPYC).", "r²SCAN+rVV10 single point with band energies, 2 runs (14 atoms, bands at 23 k-points): 13 s (32 k-points) and 13 s (24 k-points) on 4 vCPUs (AMD EPYC).", "Together these used 25 vCPU-minutes."]}}